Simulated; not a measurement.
{"formula": "Zr4TiIn5", "space_group": "P4/mmm", "property": "Bader charges", "method": {"name": "r²SCAN, with Bader's analysis of the density", "program": "our DFT code", "known_error": "In our tests on over 100 crystals, our DFT code's and VASP's mean charges of an element differed by 0.01 e in the median, and by about 0.3 e at most, in perchlorates, where our DFT code's match a calculation with all the electrons."}, "notes": ["A Bader charge is not an oxidation state: in a salt it's usually smaller, and in an alloy it also counts how the atoms share the space.", "Our own script averages the atoms' charges, and gives any maximum of the density on a bond between two like atoms of a non-metal or metalloid to those atoms.", "Electrons between the atoms, as in an electride, count as an atom's unless the density has a maximum there.", "The remaining notes are on the crystal's structure and ground state.", "r²SCAN can give a metal moments that are too large, or that the real one lacks, and can choose the wrong order."], "caution": "The crystal's structure or ground state is in some doubt; see the notes after the results.", "values": {"mean_charges_e": {"Zr": 0.86, "Ti": 0.95, "In": -0.88}, "mean_basin_volumes_Å3": {"Zr": 18.3, "Ti": 14.3, "In": 25.4}}, "structure": {"cell": {"a": 3.112, "c": 22.133}, "sites": [["Zr", "2g", 0, 0, 0.1967], ["Zr", "2g", 0, 0, 0.3984], ["Ti", "1a", 0, 0, 0], ["In", "1d", 0.5, 0.5, 0.5], ["In", "2h", 0.5, 0.5, 0.0943], ["In", "2h", 0.5, 0.5, 0.2975]], "relaxed_in": "r²SCAN", "starting_structure": "a calculated one from the Alexandria database"}, "ground_state": {"method": "r²SCAN", "program": "our DFT code", "energy_above_hull_meV_per_atom": 13, "magnetic_order": "antiferromagnetic", "kind_of_order_is_decided_in_this_method": false}, "notes_on_the_results": {"notes": ["The remaining notes are on the crystal's structure and ground state.", "The magnetic order is undecided, since the lowest states are too close to rank with confidence."]}, "run_times": {"this_property": ["Our DFT code, r²SCAN single point with Bader charges (20 atoms, 256 k-points, spin-polarised): 6.7 min on 16 vCPUs (AMD EPYC)."]}}